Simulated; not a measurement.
{"formula": "CsEuZnO3", "space_group": "Cmcm", "property": "Mössbauer parameters", "of": {"nucleus": "151Eu"}, "method": {"name": "r²SCAN", "program": "dft", "known_error": "In our tests its isomer shifts missed 26 measured ones by 1.3 mm/s on average, of a range of 14."}, "notes": ["The parameters are for atoms at rest. Velocities are for the γ ray of 21.54 keV. The coupling is eQVzz, for the ground level's tabulated quadrupole moment Q of +903 mb (Stone, IAEA, INDC(NDS)-0833, 2021).", "The isomer shift is against EuF₃, from the density at the nucleus by a straight line that is fitted to the measured shifts of 26 sites. It spreads the shifts of Eu(II) about half as widely again as they are measured. For Eu(III) it has held only in oxides and a fluoride. Beside Cl and Br, r²SCAN left that ion partly divalent, and its shift 4 mm/s too low. We haven't compared this nucleus's calculated couplings with measured ones.", "Spin–orbit coupling is left out, which can move the gradients at and beside Eu. In our tests it moved some heavy elements' by next to nothing, and Bi's in Bi₂Se₃ by over half.", "The gradients are those of the magnetic state, whose order, uneven filling of the orbitals or slight distortion can give a site a gradient or an asymmetry that the structure's symmetry forbids.", "The line was fitted to shifts from −13.6 to +0.8 mm/s, so one outside that range may be further off.", "The remaining notes are on the crystal's structure and ground state.", "r²SCAN puts Eu's filled 4f levels too high, which narrows the gap of a compound of divalent Eu or closes it, and its volume can be 5% too small. It also binds trivalent Eu too weakly, by about 0.6 eV for each Eu atom beyond its usual error, in our test against measurement.", "Beside the open 4f shell of trivalent Ce, Eu or Yb, the gap in r²SCAN usually opens at the 4f levels, and was 4 to 8 times too narrow in our tests on five oxides.", "r²SCAN can choose the wrong magnetic order, or give one to a crystal that really has none."], "caution": "The crystal's structure or ground state is in some doubt; see the notes after the results.", "structure": {"cell": {"a": 3.621, "b": 13.175, "c": 9.45}, "sites": [["Cs", "4c", 0, 0.2684, 0.25], ["Eu", "4a", 0, 0, 0], ["Zn", "4c", 0, 0.5429, 0.25], ["O", "4c", 0, 0.9652, 0.25], ["O", "8f", 0, 0.3982, 0.5648]], "relaxed_in": "r²SCAN", "starting_structure": "a calculated one, made by putting other elements into a structure from the Materials Project or the Crystallography Open Database and relaxing it with the learned potential PET-OMat"}, "values": {"sites": {"Eu": {"isomer_shift_mm_per_s": 1.1, "quadrupole_coupling_mm_per_s": null}}}, "ground_state": {"method": "r²SCAN", "program": "dft", "energy_above_hull_meV_per_atom": 17, "magnetic_order": "ferromagnetic", "kind_of_order_is_decided_in_this_method": false}, "notes_on_the_results": {"notes": ["At Eu the calculation gives a quadrupole coupling eQVzz of +23.15 mm/s, from Vzz = +18.4 at 61° to its shortest bond (to O) and η = 0.39, with Vzz in 10²¹ V/m².", "No quadrupole coupling is given as a value, since the f shell isn't half full, and this calculation can't be relied on for which of its orbitals are filled.", "No hyperfine field is given, since in our tests at Eu and Gd its contact part was 3 to 8 times the whole measured field.", "The remaining notes are on the crystal's structure and ground state.", "Its Eu has a moment of about 6 μB, which marks it as trivalent, or nearly so. The real trivalent ion has no moment in its ground state, since its orbital moment, which is left out here, cancels its spin. r²SCAN also puts its one empty majority-spin 4f level at or just above the Fermi level, which closes any real gap or makes it far too narrow.", "The magnetic order is undecided, since the lowest states are too close to rank with confidence."]}, "run_times": {"this_property": ["r²SCAN single point with electric field gradients (12 atoms, 160 k-points, spin-polarised): 2.5 min on 4 vCPUs (Intel Xeon)."]}}